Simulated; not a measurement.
{"formula": "Sr2CoIn3", "space_group": "P6_3/mmc", "property": "electric field gradients and quadrupole couplings", "method": {"name": "r²SCAN", "program": "dft", "known_error": "In our tests on 74 crystals, none a known magnet or with a U, 83 quadrupole couplings lay typically 10% from the measured ones, but small ones can be far off, and in four salts with nearly degenerate d orbitals Fe's Mössbauer splittings were mostly 1.6 to 3 times too large."}, "notes": ["The gradients are for atoms at rest. Vzz is the tensor's principal value of largest size. A coupling is the size of eQVzz/h, for the isotope's tabulated quadrupole moment Q (Stone, IAEA, INDC(NDS)-0833, 2021).", "Spin–orbit coupling is left out, which can move the gradients at and beside In. In our tests it moved some heavy elements' by next to nothing, and Bi's in Bi₂Se₃ by over half.", "The gradients are those of the magnetic state, whose order, uneven filling of the orbitals or slight distortion can give a site a gradient or an asymmetry that the structure's symmetry forbids. Where it makes a site's atoms differ, the largest is given. An NQR line leaves out the hyperfine field of that order, which would split it.", "The remaining notes are on the crystal's structure and ground state.", "r²SCAN puts the magnetic metals Cr, Fe and Co too low in energy beside many of their compounds, so one that has been made can seem unstable, most of all where that element is among its competing phases.", "r²SCAN can give a metal moments that are too large, or that the real one lacks, and can choose the wrong order."], "caution": "Some of these results are doubtful; see the notes after them.", "structure": {"cell": {"a": 6.262, "c": 9.276}, "sites": [["Sr", "4f", "1/3", "2/3", 0.0572], ["Co", "2a", 0, 0, 0], ["In", "6h", 0.8394, 0.6788, 0.25]], "relaxed_in": "r²SCAN", "starting_structure": "a guess, made by putting other elements into a known structure and scaling its cell"}, "values": {"sites": {"Sr": {"Vzz_1e21_V_per_m2": 3.26, "asymmetry": 0.0, "isotope": "87Sr", "quadrupole_coupling_size_MHz": 24.0, "highest_NQR_line_MHz": 4.01}, "Co": {"Vzz_1e21_V_per_m2": -1.96, "asymmetry": 0.04, "isotope": "59Co", "quadrupole_coupling_size_MHz": 19.9, "highest_NQR_line_MHz": 4.26}, "In": {"Vzz_1e21_V_per_m2": -8.41, "asymmetry": 0.69, "Vzz_axis": "along c", "isotope": "115In", "quadrupole_coupling_size_MHz": 157, "highest_NQR_line_MHz": 25.1}}}, "ground_state": {"method": "r²SCAN", "program": "dft", "energy_above_hull_meV_per_atom": 213, "magnetic_order": "antiferromagnetic"}, "notes_on_the_results": {"notes": ["By Löwdin's projections, In's p orbital along the axis of Vzz holds 0.92 electrons, and the two across it 0.70 each on average. These counts move charge from anions to cations, so they compare only between sites with like neighbours, and to about 0.03 electron. In our tests such counts followed large changes of a gradient, but not always those of about 10%.", "At Sr and Co, a coarser mesh of k-points may change the gradient by up to a quarter, or by 0.04 × 10²¹ V/m² where it is small."]}, "run_times": {"this_property": ["r²SCAN single point with electric field gradients, 2 runs (24 atoms, spin-polarised): 67 s (144 k-points) and 2.5 min (300 k-points) on 16 vCPUs (AMD EPYC).", "r²SCAN single point (24 atoms, 144 k-points, spin-polarised): 2.1 min on 16 vCPUs (AMD EPYC).", "Together these used 91 vCPU-minutes."]}}